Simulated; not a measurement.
{"formula": "Hf2CS", "space_group": "R3m", "property": "relaxed structure and formation energy", "method": {"name": "r²SCAN", "program": "dft", "known_error": "On compounds other than oxides and halides in our tests, it missed measured formation enthalpies by 0.06 eV per atom and volumes by 1.6% on average. Its competing phases and elements may have used any of our builds. Put on one zero, their energies agreed within 0.13 meV per atom in nine of ten, but about one magnetic run in fifty ended in another state."}, "notes": ["A learned potential took the relaxation's first steps, and DFT finished it. No distortion of lower symmetry was looked for, except any that an order of spins or orbitals brings, so the crystal may be unstable against one.", "The values with spin–orbit coupling rest on a further run, with no atom moved. All the others leave it out.", "The hull is built from a list of measured and predicted phases of these elements, in the same method. Most of those were relaxed by a learned potential and then loosely by DFT, which in a few left the potential's cell as it was.", "In our tests the cohesive energies of 22 transition metals missed by 0.4 eV per atom on average, and a compound carries its elements' errors in proportion.", "The states at the Fermi level are averaged over about 0.1 eV.", "A label such as Hf1 counts that element's sites, in the structure's order."], "caution": "Some of these results are doubtful; see the notes after them.", "values": {"formation_energy_eV_per_atom": -1.471, "energy_above_hull_meV_per_atom": 18, "cohesive_energy_eV_per_atom": 7.29, "band_gap_eV": 0.0, "states_at_fermi_level_per_eV_per_atom": 0.08, "unenhanced_sommerfeld_coefficient_mJ_per_K2_per_mol_of_atoms": 0.2, "density_g_per_cm3": 11.22, "volume_Å3_per_atom": 14.84, "magnetic_order": "none", "formation_energy_with_spin_orbit_eV_per_atom": -1.469, "band_gap_with_spin_orbit_eV": 0.0, "states_at_fermi_level_with_spin_orbit_per_eV_per_atom": 0.07, "dimensions_of_bonding": 3, "is_polar": true, "nearest_neighbours_Å": {"Hf–C": 2.25, "Hf–S": 2.65}, "neighbours": {"Hf1": "3 C at 2.34 Å, 3 S at 2.65 Å and 10 Hf (3 at 3.12, 6 at 3.36 and 1 at 3.63 Å) [HfC₃S₃ trigonal prism]", "Hf2": "3 C at 2.25 Å, 3 S at 2.66 Å and 10 Hf (3 at 3.12, 6 at 3.36 and 1 at 3.63 Å) [HfC₃S₃ octahedron, angles 78 to 97°]", "C": "6 Hf (3 at 2.25 and 3 at 2.34 Å)", "S": "6 Hf (3 at 2.65 and 3 at 2.66 Å)"}, "lowest_mixture_of_other_formulas": [{"formula": "Hf3C2S", "space_group": "P6_3/mmc", "share_of_atoms": 0.75, "formation_energy_eV_per_atom": -1.362, "structure_is_from": "OQMD"}, {"formula": "HfS", "space_group": "P-6m2", "share_of_atoms": 0.25, "formation_energy_eV_per_atom": -1.689, "structure_is_from": "the Materials Project"}], "energy_above_that_mixture_meV_per_atom": -27}, "structure": {"cell": {"a": 3.36, "c": 18.224}, "sites": [["Hf", "3a", 0, 0, 0], ["Hf", "3a", 0, 0, 0.1993], ["C", "3a", 0, 0, 0.5949], ["S", "3a", 0, 0, 0.766]], "relaxed_in": "r²SCAN", "before_relaxation": {"source": "a calculated one from the Alexandria database", "space_group": "R3m", "cell": {"a": 3.363, "c": 18.287}, "sites": [["Hf", "3a", 0, 0, 0], ["Hf", "3a", 0, 0, 0.199], ["C", "3a", 0, 0, 0.5958], ["S", "3a", 0, 0, 0.766]]}}, "notes_on_the_results": {"notes": ["Through its 3 C and 3 S, each Hf shares a face with 1 Hf, edges with 9 Hf, and corners with 9 Hf (Hf–C/S–Hf 137 to 176°).", "The formation energy is relative to hcp Hf, graphite and orthorhombic S₈.", "The crystal lies 18 meV per atom above another structure of this formula, one from the Materials Project in space group P6_3/mmc. That structure has a formation energy of −1.489 eV per atom and 14.9 Å³ per atom, and is listed with 8 atoms in its primitive cell. On its own mesh of k-points, that structure's gap is zero in r²SCAN.", "No lower state came from starting with parallel spins.", "It has no gap, as the valence and conduction bands overlap, by at least 0.49 eV.", "With spin–orbit coupling it has no gap, as the valence and conduction bands overlap by at least 0.56 eV. Without it there is none, as they overlap by at least 0.49 eV. The two overlaps come from different k-points, so a change in them needn't all be the coupling's."]}, "run_times": {"relaxation_and_ground_state": ["The learned potential PET-MAD, first guess at the structure, which DFT may not use (4 atoms): 13 s on 4 vCPUs (AMD EPYC).", "r²SCAN single point, 4 runs (4 atoms): from 6 s (578 k-points, light settings) to 10 s (578 k-points, spin-polarised, light settings) on 4 vCPUs, summing to 34 s.", "r²SCAN relaxation (4 atoms, 722 k-points, 5 steps): 13 s on 4 vCPUs (Intel Xeon).", "r²SCAN relaxation (4 atoms, 4,000 k-points, 5 steps): 12 s on 16 vCPUs (AMD EPYC).", "r²SCAN single point with band energies, 3 runs (4 atoms, 864 k-points): from 9 s (bands at 21 k-points) to 16 s (bands at 396 k-points) on 4 vCPUs (Intel Xeon), summing to 34 s.", "r²SCAN single point with band energies (4 atoms, 864 k-points, bands at 1,259 k-points): 10 s on 16 vCPUs (AMD EPYC).", "r²SCAN single point with density of states (4 atoms, 2,916 k-points): 27 s on 4 vCPUs (Intel Xeon).", "r²SCAN+SOC single point with density of states (4 atoms, 2,916 k-points): 22 s on 16 vCPUs (AMD EPYC).", "r²SCAN+SOC single point with band energies (4 atoms, 2,916 k-points, bands at 11 k-points): 17 s on 16 vCPUs (AMD EPYC).", "Together these used 24 vCPU-minutes."]}}